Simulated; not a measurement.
{"formula": "BaYCuTe3", "space_group": "P2_1/m", "property": "electric field gradients and quadrupole couplings", "method": {"name": "r²SCAN+rVV10", "program": "dft", "known_error": "In our tests on 74 crystals, 83 quadrupole couplings of various elements lay typically 10% from the measured ones, and within 25% four times in five, though small ones can be far off."}, "notes": ["The gradients are for atoms at rest. Vzz is the tensor's principal value of largest size. A coupling is the size of eQVzz/h, for the isotope's tabulated quadrupole moment Q (Stone, IAEA, INDC(NDS)-0833, 2021). A site's number counts its element's sites in the structure's order.", "Spin–orbit coupling is left out, which can move the gradients at and beside Te. In our tests it moved some heavy elements' by next to nothing, and Bi's in Bi₂Se₃ by over half.", "The remaining notes are on the crystal's structure and ground state.", "r²SCAN+rVV10 puts Cu's and Ag's filled d levels too high, so such a compound's gap is typically 0.6 to 1.1 eV too narrow, and can close."], "structure": {"cell": {"a": 9.337, "b": 4.401, "c": 9.774, "beta": 105.12}, "sites": [["Ba", "2e", 0.1903, 0.25, 0.2473], ["Y", "2e", 0.6745, 0.25, 0.1576], ["Cu", "2e", 0.0759, 0.25, 0.5827], ["Te", "2e", 0.1054, 0.25, 0.8641], ["Te", "2e", 0.5521, 0.25, 0.8295], ["Te", "2e", 0.7847, 0.25, 0.4759]], "relaxed_in": "r²SCAN+rVV10", "starting_structure": "a calculated one from the Alexandria database"}, "values": {"sites": {"Ba": {"Vzz_1e21_V_per_m2": 2.42, "asymmetry": 0.07, "isotope": "137Ba", "quadrupole_coupling_size_MHz": 13.8, "highest_NQR_line_MHz": 6.91}, "Y": {"Vzz_1e21_V_per_m2": -1.41, "asymmetry": 0.09}, "Cu": {"Vzz_1e21_V_per_m2": 1.39, "asymmetry": 0.24, "Vzz_axis": "along c (towards a neighbouring Te)", "isotope": "63Cu", "quadrupole_coupling_size_MHz": 7.42, "highest_NQR_line_MHz": 3.74}, "Te1": {"Vzz_1e21_V_per_m2": 9.06, "asymmetry": 0.09}, "Te2": {"Vzz_1e21_V_per_m2": -2.81, "asymmetry": 0.41}, "Te3": {"Vzz_1e21_V_per_m2": -14.4, "asymmetry": 0.35}}}, "ground_state": {"method": "r²SCAN+rVV10", "program": "dft", "energy_above_hull_meV_per_atom": 27, "magnetic_order": "none"}, "notes_on_the_results": {"notes": ["By Löwdin's projections, Cu's d orbitals hold 9.84 electrons, and dxy + dx²−y² − (dxz + dyz)/2 − dz² is +0.01, with z along the axis of Vzz. These counts move charge from anions to cations, so they compare only between sites with like neighbours, and to about 0.03 electron. A positive imbalance makes Vzz more positive, but uneven p orbitals, which aren't counted, often outweigh it.", "The remaining notes are on the crystal's structure and ground state.", "The crystal lies 27 meV per atom above another structure of this formula, a measured one (COD 1522271) in space group Cmcm."]}, "run_times": {"this_property": ["r²SCAN+rVV10 single point with electric field gradients (12 atoms, 100 k-points): 12 s on 16 vCPUs (AMD EPYC).", "r²SCAN+rVV10 single point (12 atoms, 100 k-points): 18 s on 16 vCPUs (Intel Xeon).", "Together these used 8.0 vCPU-minutes."]}}